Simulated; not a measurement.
{"formula": "MgCd2Te3", "space_group": "Cc", "property": "point defect", "of": {"defect": "Cd on Te's site", "site": ["Te", "4a", 0.3784, 0.4189, 0.1291]}, "method": {"name": "HSE06 supercell at one k-point, with the atoms held where r²SCAN+rVV10 left them after a search in PBEsol, and corrected for its size", "program": "VASP 6.6.1, with our DFT code for the band gap and the permittivities, and pydefect 0.10.1 for the correction", "known_error": "This sort of defect wasn't checked systematically, but donors' levels deeper than 0.1 eV were 0.3 eV from measured ones on average, and anion vacancies' 0.5 eV."}, "notes": ["Charges from +2 to −4 were calculated, in a supercell of 48 atoms whose images lie 12.1 Å apart. There, at one mean-value k-point, away from Γ, VASP relaxed 25 defect structures with PBEsol, and then, with r²SCAN+rVV10, the best at each charge that the defect held. A relaxation stops, often at its first step in the second functional, once it is predicted to gain under 4 meV more in the first or 8 meV in the second, and that gain is counted. One that runs out of steps may have up to 50 meV left. The size correction (after Kumagai and Oba) uses a static permittivity of 9.1 to 9.2 by axis. Of two sites it is on the one that is lowest at a charge of −4, by 0.04 eV in PBEsol. Its other charges were started only there, and on another site its levels may differ.", "Only the nearest neighbours are listed, so longer bonds may be left out.", "The remaining notes are on the crystal's structure and ground state.", "The gap in r²SCAN+rVV10 is typically 20 to 30% too narrow, by our tests.", "With spin–orbit coupling a gap in r²SCAN+rVV10 is usually too narrow, so it needn't be nearer the real one than the gap without."], "caution": "Some of these results are doubtful; see the notes after them.", "structure": {"cell": {"a": 7.946, "b": 13.766, "c": 7.953, "beta": 109.47}, "sites": [["Mg", "4a", 0, 0.0829, 0], ["Cd", "4a", 0.0007, 0.2493, 0.5018], ["Cd", "4a", 0.0013, 0.4166, 0.0012], ["Te", "4a", 0.3715, 0.0836, 0.1244], ["Te", "4a", 0.3776, 0.2522, 0.6251], ["Te", "4a", 0.3784, 0.4189, 0.1291]], "relaxed_in": "r²SCAN+rVV10", "starting_structure": "a calculated one from the Alexandria database"}, "values": {"host_band_gap_eV": 2.15, "stable_charges": [2, 0], "further_charges_may_be_stable": true, "transition_levels": [{"charges": "+2/0", "above_valence_band_eV": 1.2, "below_conduction_band_eV": 0.95}]}, "ground_state": {"method": "r²SCAN+rVV10", "program": "our DFT code", "energy_above_hull_meV_per_atom": 2, "magnetic_order": "none"}, "notes_on_the_results": {"notes": ["VASP then ran HSE06 on five of the defect's structures and on the perfect cell, with the atoms held. Those are the states that were stable in r²SCAN or might become so, and the hybrid hasn't tested any other charge. The valence-band top is the perfect cell's highest level, moved by r²SCAN's step from its k-point to the true top, and the gap of 2.1 eV is HSE06's by our DFT code. These values leave out spin–orbit coupling, which narrows the ground state's gap by 0.26 eV.", "As the Fermi level rises through the gap, the defect's charge seems to go from +2 to 0. (+2/0) lies 1.20 eV above the valence-band top and 0.95 eV below the conduction-band bottom. It takes more than one electron at once, but there the charge +1 lies 0.07 eV higher, so near that a negative U isn't shown. No negative state was found to be stable in the gap (though the crossing (0/−1) lies only 0.14 eV inside the conduction band).", "Counting from the valence-band top, the study from r²SCAN+rVV10's energies, in the same gap, has (+2/0) at 1.02 eV.", "At a charge of 0, it has 2 Mg at 2.90 to 2.98 Å, 1 Cd at 2.93 Å and 3 Te at 3.01 to 3.42 Å, where Te had 2 Mg at 2.78 Å and 2 Cd at 2.83 Å (of which 1 Cd is now 4.42 Å away), and lies 1.9 Å off the site, and one Cd atom has moved 1.5 Å off its site. At a charge of +2, it has 1 Cd at 3.01 Å, 2 Mg at 3.08 to 3.11 Å and 3 Te at 3.37 Å, where Te had 2 Mg at 2.78 Å and 2 Cd at 2.83 Å (of which 1 Cd is now 5.20 Å away), and lies 1.7 Å off the site.", "At a charge of −4 at least one starting structure didn't settle, or rearranged the whole cell, and is left out. It didn't settle on every site, so a lower one may have been missed.", "The study in r²SCAN has these doubts, which the hybrid hasn't tested. A separate search, for the crystal's doping limits, found this defect lower, with a formation energy at the valence-band top of 0.33 eV at a charge of +2, 1.26 eV at +1, 4.34 eV at −1 and 6.32 eV at −2, though perhaps on another site. So a stable charge or a level may be missing or wrong here."]}, "run_times": {"this_property": ["Our DFT code, r²SCAN single point, 2 runs (12 atoms): 16 s (3×3×3 k-mesh) and 43 s (96 k-points) on 4 vCPUs (Intel Xeon 6975P-C).", "Our DFT code, r²SCAN single point with band energies, 3 runs (12 atoms): from 18 s (3×3×3 k-mesh, bands at 5 k-points) to 40 s (3×3×3 k-mesh, bands at 80 k-points) on 4 vCPUs, summing to 88 s.", "Our DFT code, HSE06 single point (12 atoms, 3×3×3 k-mesh): 2.4 min on 16 vCPUs (AMD EPYC).", "Our DFT code, r²SCAN DFPT Γ-point phonons, permittivity and Born charges with their ground state (12 atoms, 36 k-points, 180-point k-mesh for the density and further k-points of its own for the field's response): 11 s on one H100 GPU.", "pydefect, finite-size charge corrections, 36 runs: 2 to 4 s each on 4 vCPUs, summing to 89 s.", "Its runs, timed or not, include those on the perfect crystal, and the semilocal search for the defect's structures."]}}